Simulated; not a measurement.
{"material": "Hf0.75Zr0.25O2 with Sc on 12.5% of the cation sites and compensating vacancies on 3.12% of the O sites, stress-free", "series": ["Fluorite oxides with 4 Sc on cation sites and 2 anion vacancies, in a cell of 32 formula units, stress-free: the host changes", "Hf0.75Zr0.25O2 with 4 X on cation sites and 2 anion vacancies, in a cell of 32 formula units, stress-free: the element X changes", "Hf0.75Zr0.25O2 with 2n Sc on cation sites and n anion vacancies, in a cell of 32 formula units, stress-free: the number n changes"], "method": "Plane-wave PAW DFT in our DFT code, with static nuclei, in a neutral periodic cell of 32 formula units, Hf21Zr7Sc4O62. Structures were searched with the learned potential PET-MAD, which also proposed the steps, and relaxed on r²SCAN+rVV10's forces at the k-point (¼, ¼, ¼). Values in r²SCAN, PBEsol and LDA are each relaxed again in that functional, on its own lattice, and HSE06's are single points on the r²SCAN+rVV10 structures. Energies, gaps and charges are taken on four k-points that include Γ, after a search for lower electronic states, which also tries spin in the main method, and in the others if the gap is narrow. A gap is between the last filled and the first empty level there, a defect's included. The smooth cutoff is centred at 570 eV, or 510 eV in HSE06. The cell's edges are free and its angles held, but for the monoclinic phase's own. The polar phase's long axis is a, its polar and spacer layers alternate along b, and its polar axis is c. Space groups are those of the pure oxides. Each phase was tested for a plateau by relaxing its atoms further, towards 0.001 eV/Å, and then its cell if they moved, and any fall of over 0.5 meV per formula unit was kept. The cations are in one fixed quasi-random arrangement. Coordinations are Hoppe's effective ones, with their weighted bond lengths. PET-MAD tried each compensating vacancy or guest anion on each site in turn, separately in each stress-free phase. With several such vacancies that reaches only a few of their arrangements, so a phase's lowest one may lie several to tens of meV per formula unit under the one that is given. The search for the tetragonal phase leans against forms in which Hf and Zr lose their eighth bond, and of two searches for a sevenfold phase, one that keeps it whole is preferred to one that half collapses. Two cells' levels are lined up by the mean electrostatic potential at their O atoms. There is no vibrational, surface or interface energy.", "known_errors": ["The checks against measurements give mean differences, for r²SCAN+rVV10 unless another method is named. Our marks were set beforehand. A value's is in brackets, and changes between compositions or stresses have to be within 50% of their size, with 80% going the right way.", "The polar phase's lattice constants, against measured ones of HfO2 with Ce, Y or Zr and of ZrO2: 0.6% off on 16 values (mark 1%). This met our marks.", "The HSE06 gap, against a film of Hf0.5Zr0.5O2: 6% too high on 1 value (mark 10%). This met our marks.", "The tetragonal phase's energy over the monoclinic's at 0 K, against the heats of that change in hot HfO2 and ZrO2: 28% too high on 2 values (mark 30%); the change is 98% off. This missed our marks.", "Whether the dopants with which one lab found a high remanent polarisation (Y, La, Sr, Ba, Nd, Sm and Er) favour polar over monoclinic HfO2, at 6.25%, more than those with a low one (Al, Ga, In, Mg, Co and Ni): 42 of 42 pairs go the right way. This met our marks. The order within either group wasn't tested.", "Which way HfO2's phases move with more Y, Sr, Ba, Mg or Ce, against experiment: 5 of 6 go the right way. This met our marks. The wrong one is Mg's.", "Other dopants weren't checked, nor the effects of vacancies or strain.", "VASP's r²SCAN+rVV10 differs by 6% on 23 energies (of 36 meV per formula unit on average).", "In undoped crystals, on 33 energies (of 47 meV per formula unit on average), the differences from the RPA are 6% for r²SCAN+rVV10, 33% for r²SCAN, 13% for PBEsol, 35% for LDA and 50% for HSE06.", "A doped cell's stress-free phases are searched twice, the second time harder. So a lower form may remain.", "Another quasi-random arrangement of the dopants changed 84 energies between phases by 24% on average, and 28 meV per formula unit at most."], "doubts": ["Some of these results are doubtful; see the notes after them."], "energy_over_the_polar_phase_meV_per_formula_unit": {"monoclinic (P2₁/c)": {"r²SCAN+rVV10": -37.8, "r²SCAN": -54.3, "PBEsol": -52.5, "LDA": -38.7, "HSE06": -62.9, "methods_agree_on_the_sign": "yes"}, "antipolar orthorhombic (Pbca)": {"r²SCAN+rVV10": -8.1, "r²SCAN": -5.4, "PBEsol": -4.6, "LDA": -4.5, "HSE06": -1.2, "methods_agree_on_the_sign": "too close to tell"}, "tetragonal (P4₂/nmc)": {"r²SCAN+rVV10": 11.2, "r²SCAN": 17.1, "PBEsol": 10.9, "LDA": -2.1, "HSE06": 14.7, "methods_agree_on_the_sign": "no"}, "non-polar orthorhombic (Pbcn)": {"r²SCAN+rVV10": 98.1, "r²SCAN": 59.2, "PBEsol": 91.9, "HSE06": 37.8, "methods_agree_on_the_sign": "yes among these, but there is no value in LDA"}}, "lowest_of_these": {"r²SCAN+rVV10": "monoclinic", "r²SCAN": "monoclinic", "PBEsol": "monoclinic", "LDA": "monoclinic", "HSE06": "monoclinic"}, "r²SCAN+rVV10_over_the_polar_phase_in_two_other_quasi_random_arrangements_searched_once_meV_per_formula_unit": [{"monoclinic": -37.9, "antipolar": -5.9, "tetragonal": 24.9}, {"monoclinic": -53.9, "antipolar": -10.5, "tetragonal": 8.6, "Pbcn": 109.0}], "changes": {"from": "Hf0.75Zr0.25O2, stress-free", "the monoclinic (P2₁/c) phase's energy over the polar phase's, in meV per formula unit": {"r²SCAN+rVV10": 3.7, "r²SCAN": 4.4, "PBEsol": 6.1, "LDA": 8.1, "HSE06": 4.6, "methods_agree_on_the_sign": "yes"}, "the antipolar orthorhombic (Pbca) phase's energy over the polar phase's, in meV per formula unit": {"r²SCAN+rVV10": 10.2, "r²SCAN": 9.1, "PBEsol": 10.8, "LDA": 12.8, "HSE06": 10.8, "methods_agree_on_the_sign": "yes"}, "the tetragonal (P4₂/nmc) phase's energy over the polar phase's, in meV per formula unit": {"r²SCAN+rVV10": -56.3, "r²SCAN": -52.3, "PBEsol": -51.9, "LDA": -55.8, "HSE06": -50.9, "methods_agree_on_the_sign": "yes"}, "the non-polar orthorhombic (Pbcn) phase's energy over the polar phase's, in meV per formula unit": {"r²SCAN+rVV10": 20.8, "r²SCAN": 25.6, "PBEsol": 17.7, "HSE06": 30.4, "methods_agree_on_the_sign": "yes among these, but there is no value in LDA"}, "the polar phase's gap, in eV": {"r²SCAN+rVV10": -0.44, "r²SCAN": -0.38, "PBEsol": -0.33, "LDA": -0.41, "HSE06": -0.42, "methods_agree_on_the_sign": "yes"}, "the polar phase's last filled and first empty levels, in eV": {"HSE06": [0.07, -0.36]}}, "phases": {"polar orthorhombic (Pca2₁)": {"search": "PET-MAD relaxed 171 starts, of which 171 kept this phase, and r²SCAN+rVV10 refined 18.", "r²SCAN+rVV10": {"a_b_c_A": [5.209, 5.034, 5.075], "volume_per_cation_site_A3": 33.27, "by_element": {"Sc": {"coordination": 6.2, "bond_A": 2.135, "bader_charge_e": 2.12}, "Hf": {"coordination": 6.6, "bond_A": 2.125, "bader_charge_e": 2.72}, "Zr": {"coordination": 6.5, "bond_A": 2.138, "bader_charge_e": 2.69}, "O": {"coordination": 3.4, "bond_A": 2.13, "bader_charge_e": -1.36}}, "mean_anion_shifts_from_fluorite_A": {"tetragonal_along_a": 0.306, "polar_along_c": 0.221, "antipolar_along_c": 0.221}, "rms_shift_from_the_pure_phase_A": 0.18}, "r²SCAN": {"a_b_c_A": [5.226, 5.045, 5.088]}, "PBEsol": {"a_b_c_A": [5.204, 5.03, 5.07]}, "LDA": {"a_b_c_A": [5.134, 4.998, 5.025]}, "gap_eV": {"r²SCAN+rVV10": 4.24, "r²SCAN": 4.29, "PBEsol": 3.79, "LDA": 3.73, "HSE06": 5.4}, "lowest_sites_found": [{"what": "anion vacancy", "bonded_sites": ["Hf", "Hf", "Sc"], "nearest_dopant_A": 2.0, "nearest_vacancy_A": 5.8}, {"what": "anion vacancy", "bonded_sites": ["Hf", "Sc", "Zr"], "nearest_dopant_A": 2.2, "nearest_vacancy_A": 5.8}]}, "monoclinic (P2₁/c)": {"search": "PET-MAD relaxed 171 starts, of which 171 kept this phase, and r²SCAN+rVV10 refined 18.", "r²SCAN+rVV10": {"a_b_c_A": [5.274, 5.123, 5.169], "angles_deg": [90.0, 90.0, 99.4], "volume_per_cation_site_A3": 34.45, "by_element": {"Sc": {"coordination": 6.1, "bond_A": 2.121, "bader_charge_e": 2.11}, "Hf": {"coordination": 6.5, "bond_A": 2.117, "bader_charge_e": 2.71}, "Zr": {"coordination": 6.6, "bond_A": 2.14, "bader_charge_e": 2.68}, "O": {"coordination": 3.4, "bond_A": 2.124, "bader_charge_e": -1.36}}}, "r²SCAN": {"a_b_c_A": [5.299, 5.142, 5.172], "angles_deg": [90.0, 90.0, 99.5]}, "PBEsol": {"a_b_c_A": [5.275, 5.123, 5.164], "angles_deg": [90.0, 90.0, 99.7]}, "LDA": {"a_b_c_A": [5.223, 5.077, 5.127], "angles_deg": [90.0, 90.0, 99.7]}, "gap_eV": {"r²SCAN+rVV10": 3.97, "r²SCAN": 4.02, "PBEsol": 3.55, "LDA": 3.5, "HSE06": 5.11}, "last_filled_and_first_empty_levels'_shifts_from_the_polar_phase_eV": {"HSE06": [0.05, -0.25]}, "lowest_sites_found": [{"what": "anion vacancy", "bonded_sites": ["Hf", "Hf", "Sc"], "nearest_dopant_A": 2.0, "nearest_vacancy_A": 3.9}, {"what": "anion vacancy", "bonded_sites": ["Hf", "Hf", "Sc"], "nearest_dopant_A": 2.1, "nearest_vacancy_A": 3.9}]}, "antipolar orthorhombic (Pbca)": {"search": "PET-MAD relaxed 171 starts, of which 171 kept this phase, and r²SCAN+rVV10 refined 18.", "r²SCAN+rVV10": {"a_b_c_A": [5.194, 5.013, 5.085], "volume_per_cation_site_A3": 33.1, "by_element": {"Sc": {"coordination": 6.3, "bond_A": 2.138, "bader_charge_e": 2.12}, "Hf": {"coordination": 6.7, "bond_A": 2.125, "bader_charge_e": 2.72}, "Zr": {"coordination": 6.4, "bond_A": 2.138, "bader_charge_e": 2.68}, "O": {"coordination": 3.4, "bond_A": 2.13, "bader_charge_e": -1.36}}}, "r²SCAN": {"a_b_c_A": [5.207, 5.027, 5.099]}, "PBEsol": {"a_b_c_A": [5.19, 5.009, 5.08]}, "LDA": {"a_b_c_A": [5.143, 4.97, 5.035]}, "gap_eV": {"r²SCAN+rVV10": 4.13, "r²SCAN": 4.16, "PBEsol": 3.67, "LDA": 3.66, "HSE06": 5.25}, "last_filled_and_first_empty_levels'_shifts_from_the_polar_phase_eV": {"HSE06": [-0.08, -0.22]}, "lowest_sites_found": [{"what": "anion vacancy", "bonded_sites": ["Sc", "Zr", "Zr"], "nearest_dopant_A": 2.1, "nearest_vacancy_A": 4.7}, {"what": "anion vacancy", "bonded_sites": ["Hf", "Hf", "Sc"], "nearest_dopant_A": 2.0, "nearest_vacancy_A": 4.7}]}, "tetragonal (P4₂/nmc)": {"search": "PET-MAD relaxed 171 starts, of which 169 kept this phase, and r²SCAN+rVV10 refined 18.", "r²SCAN+rVV10": {"a_b_c_A": [5.122, 5.06, 5.057], "volume_per_cation_site_A3": 32.76, "by_element": {"Sc": {"coordination": 6.3, "bond_A": 2.146, "bader_charge_e": 2.12}, "Hf": {"coordination": 6.8, "bond_A": 2.141, "bader_charge_e": 2.73}, "Zr": {"coordination": 7.0, "bond_A": 2.165, "bader_charge_e": 2.7}, "O": {"coordination": 3.5, "bond_A": 2.147, "bader_charge_e": -1.37}}, "rms_shift_from_the_pure_phase_A": 0.21, "share_of_Hf_and_Zr_with_eight_bonds_of_those_that_vacancies_allow": 0.81}, "r²SCAN": {"a_b_c_A": [5.152, 5.078, 5.075]}, "PBEsol": {"a_b_c_A": [5.113, 5.058, 5.056]}, "LDA": {"a_b_c_A": [5.053, 5.006, 5.005]}, "gap_eV": {"r²SCAN+rVV10": 4.6, "r²SCAN": 4.65, "PBEsol": 4.04, "LDA": 4.09, "HSE06": 5.79}, "last_filled_and_first_empty_levels'_shifts_from_the_polar_phase_eV": {"HSE06": [-0.07, 0.32]}, "lowest_sites_found": [{"what": "anion vacancy", "bonded_sites": ["Hf", "Hf", "Sc", "Sc"], "nearest_dopant_A": 2.1, "nearest_vacancy_A": 5.7}, {"what": "anion vacancy", "bonded_sites": ["Hf", "Hf", "Hf", "Sc"], "nearest_dopant_A": 2.1, "nearest_vacancy_A": 5.7}]}, "non-polar orthorhombic (Pbcn)": {"search": "PET-MAD relaxed 203 starts, of which 192 kept this phase, and r²SCAN+rVV10 refined 18.", "r²SCAN+rVV10": {"a_b_c_A": [5.627, 4.958, 5.199], "volume_per_cation_site_A3": 36.27, "by_element": {"Sc": {"coordination": 5.1, "bond_A": 2.06, "bader_charge_e": 2.11}, "Hf": {"coordination": 5.7, "bond_A": 2.075, "bader_charge_e": 2.73}, "Zr": {"coordination": 5.8, "bond_A": 2.098, "bader_charge_e": 2.7}, "O": {"coordination": 2.9, "bond_A": 2.08, "bader_charge_e": -1.36}}}, "r²SCAN": {"a_b_c_A": [5.686, 4.946, 5.229]}, "PBEsol": {"a_b_c_A": [5.642, 4.95, 5.2]}, "gap_eV": {"r²SCAN+rVV10": 4.21, "r²SCAN": 4.32, "PBEsol": 3.92, "HSE06": 5.39}, "last_filled_and_first_empty_levels'_shifts_from_the_polar_phase_eV": {"HSE06": [-0.4, -0.41]}, "lowest_sites_found": [{"what": "anion vacancy", "bonded_sites": ["Hf", "Hf", "Sc"], "nearest_dopant_A": 2.0, "nearest_vacancy_A": 2.8}, {"what": "anion vacancy", "bonded_sites": ["Hf", "Sc", "Sc"], "nearest_dopant_A": 2.0, "nearest_vacancy_A": 2.8}]}}, "r²SCAN+rVV10_structure_of_the_polar_phase": {"cell_A": [[10.418, 0.0, 0.0], [0.0, 10.068, 0.0], [0.0, 0.0, 10.15]], "fractional_positions": {"Sc": "0.0190 0.0052 0.9991; 0.2273 0.5193 0.2687; 0.5126 0.5113 0.4964; 0.4883 0.7296 0.7300", "Hf": "0.0168 0.0098 0.4945; 0.9827 0.2375 0.7459; 0.0129 0.5066 0.5040; 0.9828 0.7414 0.2481; 0.2340 0.0051 0.7418; 0.2596 0.2336 0.9830; 0.2658 0.2449 0.4998; 0.2353 0.5110 0.7486; 0.2642 0.7420 0.5009; 0.5172 0.0253 0.0261; 0.5098 0.2522 0.2745; 0.4874 0.2445 0.7506; 0.5115 0.5148 0.9921; 0.4859 0.7390 0.2471; 0.7441 0.0032 0.2547; 0.7280 0.0050 0.7543; 0.7687 0.2415 0.9964; 0.7672 0.2404 0.5017; 0.7311 0.5091 0.7468; 0.7646 0.7415 0.9934; 0.7653 0.7388 0.4990", "Zr": "0.9879 0.2418 0.2453; 0.0143 0.5011 0.0014; 0.9830 0.7453 0.7510; 0.2429 0.0106 0.2483; 0.2453 0.7380 0.0068; 0.5141 0.0005 0.5053; 0.7306 0.5101 0.2444", "O": "0.1450 0.1370 0.1195; 0.1214 0.1450 0.3695; 0.1318 0.1441 0.6189; 0.1203 0.1432 0.8673; 0.0936 0.3937 0.1704; 0.1740 0.4090 0.4344; 0.0677 0.4094 0.6816; 0.1874 0.4099 0.9273; 0.1270 0.6403 0.1308; 0.1112 0.6450 0.3794; 0.1334 0.6455 0.6279; 0.1083 0.6361 0.8775; 0.0882 0.8942 0.1687; 0.1823 0.9095 0.4188; 0.0691 0.9076 0.6661; 0.1820 0.8960 0.9055; 0.3910 0.1642 0.1318; 0.3728 0.1124 0.3766; 0.3848 0.1116 0.6276; 0.3686 0.0890 0.8836; 0.4100 0.3595 0.4040; 0.3165 0.3400 0.6783; 0.4246 0.3482 0.9213; 0.3782 0.6094 0.1237; 0.3629 0.6220 0.3708; 0.3778 0.6000 0.6199; 0.3635 0.6347 0.8745; 0.3524 0.8798 0.1182; 0.4246 0.8512 0.4084; 0.3262 0.8475 0.6654; 0.6444 0.1440 0.1329; 0.6230 0.1354 0.3850; 0.6361 0.1438 0.6330; 0.6128 0.1478 0.8853; 0.5575 0.4117 0.1652; 0.6652 0.3880 0.4032; 0.5691 0.4041 0.6714; 0.6801 0.4088 0.9247; 0.6298 0.6478 0.1183; 0.6166 0.6456 0.3680; 0.6346 0.6384 0.6164; 0.6136 0.6446 0.8681; 0.5739 0.9158 0.1902; 0.6844 0.9058 0.4311; 0.5675 0.9058 0.6773; 0.6534 0.9039 0.9328; 0.8903 0.1051 0.1251; 0.8701 0.1077 0.3759; 0.8832 0.1032 0.6227; 0.8613 0.1072 0.8714; 0.8248 0.3474 0.1688; 0.9273 0.3431 0.4245; 0.8200 0.3439 0.6726; 0.9350 0.3363 0.9240; 0.8818 0.6067 0.1234; 0.8632 0.6029 0.3747; 0.8832 0.6081 0.6259; 0.8618 0.6036 0.8745; 0.8208 0.8407 0.1727; 0.9306 0.8437 0.4211; 0.8145 0.8410 0.6786; 0.9226 0.8450 0.9238"}}, "notes_on_the_results": {"doubts": ["In LDA, the Pbcn phase relaxed to a structure nearer to the polar phase. It ended 0.12 Å rms from the pure polar phase, with 0 atoms over 0.7 Å from its sites, and 8% of the way to the antipolar phase."]}, "run_times": ["one phase's search with PET-MAD, and its r²SCAN+rVV10 relaxations in our DFT code, 20 runs (94 atoms): 717 to 4,607 s each on 8 vCPUs (AMD EPYC, AMD EPYC 9755, Intel Xeon).", "tighter r²SCAN+rVV10 relaxations of the phases in our DFT code, 14 runs (94 atoms): 54 to 112 s each on 8 vCPUs (AMD EPYC 9755).", "r²SCAN+rVV10 single points in our DFT code, with a search for lower electronic states and Bader charges (94 atoms): 2,401 s on 8 vCPUs (AMD EPYC 9755).", "the phases, bands and saddle relaxed again in r²SCAN, in our DFT code, with steps from PET-MAD (94 atoms): 2,328 s on 8 vCPUs (AMD EPYC 9755).", "tighter r²SCAN relaxations of the phases in our DFT code (94 atoms): 330 s on 8 vCPUs (AMD EPYC 9755).", "r²SCAN single points in our DFT code, with a search for lower electronic states (94 atoms): 1,111 s on 8 vCPUs (AMD EPYC 9755).", "the phases, bands and saddle relaxed again in PBEsol, in our DFT code, with steps from PET-MAD (94 atoms): 1,273 s on 8 vCPUs (AMD EPYC 9755).", "tighter PBEsol relaxations of the phases in our DFT code (94 atoms): 297 s on 8 vCPUs (AMD EPYC 9755).", "PBEsol single points in our DFT code, with a search for lower electronic states (94 atoms): 243 s on 8 vCPUs (AMD EPYC 9755).", "the phases, bands and saddle relaxed again in LDA, in our DFT code, with steps from PET-MAD (94 atoms): 2,497 s on 8 vCPUs (AMD EPYC 9755).", "tighter LDA relaxations of the phases in our DFT code (94 atoms): 206 s on 8 vCPUs (AMD EPYC 9755).", "LDA single points in our DFT code, with a search for lower electronic states (94 atoms): 223 s on 8 vCPUs (AMD EPYC 9755).", "HSE06 single points in our DFT code, with a search for lower electronic states (94 atoms): 77 s on one H100.", "r²SCAN+rVV10 single points in our DFT code, with a search for lower electronic states, 2 runs (94 atoms): 271 to 285 s each on 8 vCPUs (AMD EPYC 9755)."]}